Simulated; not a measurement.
{"formula": "Re", "space_group": "P6_3/mmc", "property": "dilute substitutional solute", "of": {"solute": "Si"}, "method": {"name": "r²SCAN supercell, relaxed in a fixed cell and corrected for its strain", "program": "dft", "known_error": "In pure non-magnetic metals, plain r²SCAN missed 22 measured heats of solution by 0.13 eV on average and up to 0.5, 32 changes of volume by 0.6 Å³ and up to 3.8, with transition metals' the worst, and 18 bindings with a vacancy by 0.07 eV and up to 0.2, and all three heats at saturation were 0.3 to 0.7 eV too high."}, "notes": ["One atom of Si took the place of one of Re in a supercell of 48 atoms that repeats every 9.6 Å, and the atoms were relaxed in the fixed cell.", "No site between the atoms was calculated. Each relaxation kept its starting symmetry, so a lower form with less would have been missed. Zero-point motion and the entropy of vibrations are left out.", "The values leave out spin–orbit coupling."], "caution": "The crystal's structure or ground state is in some doubt; see the notes after the results.", "values": {"replaces": "Re", "heat_of_solution_from_its_element_eV": -0.09, "heat_of_solution_at_saturation_eV": 0.67, "change_of_volume_Å3_per_solute_atom": -1.7, "strongest_binding_with_a_neighbouring_vacancy_eV": 0.3}, "structure": {"cell": {"a": 2.758, "c": 4.462}, "sites": [["Re", "2c", "1/3", "2/3", 0.25]], "relaxed_in": "r²SCAN", "starting_structure": "a measured one from the Crystallography Open Database"}, "ground_state": {"method": "r²SCAN", "program": "dft", "energy_above_hull_meV_per_atom": 0, "magnetic_order": "none"}, "notes_on_the_results": {"notes": ["Its heat of solution is −0.09 eV, counted from Si (space group Fd-3m), so dissolving it gives off heat. At saturation the heat is 0.67 eV, with a chemical potential, counted from the element at 0 K, of −0.76 eV for Si, in equilibrium with solid Re₂Si from Alexandria. The higher that is, the less dissolves.", "Relaxing moves the nearest atoms: 12 Re by under 0.01 Å on average. By the cell's stress and the host's bulk modulus, each atom of Si would shrink the crystal by 1.7 Å³, or 11% of a mean atom's volume. No moment was put on the solute.", "Its binding energy with a vacancy of Re at 2.74 Å is 0.30 eV, so they attract. There the Si hardly moves towards the empty site or away. With other neighbours it is 0.23 eV for Re at 2.76 Å. Each is counted from the solute and the vacancy in cells of their own, with every cell corrected for its strain.", "The remaining notes are on the crystal's structure and ground state.", "Learned potentials relaxed some other structures of this formula and put them higher, and DFT didn't calculate them, so one may still be lower."]}, "run_times": {"this_property": ["Choice of a supercell: 3 s on 16 vCPUs (Intel Xeon).", "r²SCAN single point, 3 runs (2 atoms, 5,184 k-points): 8 to 11 s each on 4 vCPUs, summing to 28 s.", "r²SCAN single point, 8 runs: from 35 s (47 atoms, 25 k-points, spin-polarised) to 4.5 min (47 atoms, 6×6×6 k-mesh) on 16 vCPUs (AMD EPYC), summing to 16 min.", "r²SCAN relaxation in a fixed cell, 8 runs (25 k-points): from 25 s (48 atoms, 5 steps) to 90 s (47 atoms, 7 steps) on 16 vCPUs (AMD EPYC), summing to 7.1 min.", "Together these used 6.2 vCPU-hours.", "Its runs, timed or not, include those on the perfect crystal, but not any shared ones behind its elements' energies and its competing phases."]}}